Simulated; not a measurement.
{"formula": "Sr6Zn2N", "space_group": "P2_1/c", "property": "surface energy and work function", "of": {"face": "(0 0 1)", "terminations": ["2 Sr, with N at 0.54 Å beneath it as cut", "Sr, with 2 Zn at 0.18 Å beneath it as cut"]}, "method": {"name": "r²SCAN on a slab", "program": "dft", "known_error": "In our r²SCAN tests on four faces of Fe and Ni, work functions were 0.25 to 1.0 eV too low, and Fe's mean surface energy matched measurement; other magnets' are untested."}, "notes": ["The slab was started in the crystal's magnetic order, and no other was tried at the face.", "The surface stress is rough: in our test on one face of a metal, it went from 0.8 to 1.9 N/m with the mesh and the thickness.", "The cut breaks 10.0 Sr–Zn (3.29 to 3.74 Å) and 1.7 Sr–N (2.58 Å) bonds per nm², for the two new faces together.", "The slab's two sides differ, so its energy and stress are their means, and any pair of numbers is in the order of the terminations.", "The slab is bare and stoichiometric. A learned potential (PET-OMat) chose its cut and starting positions, from which r²SCAN relaxed it, with its middle held. A reconstruction may have been missed, and no other thickness was tried.", "The remaining notes are on the crystal's structure and ground state.", "r²SCAN can give a metal moments that are too large, or that the real one lacks, and can choose the wrong order."], "structure": {"cell": {"a": 7.446, "b": 8.021, "c": 12.722, "beta": 123.44}, "sites": [["Sr", "4e", 0.1251, 0.0259, 0.2331], ["Sr", "4e", 0.2158, 0.718, 0.0523], ["Sr", "4e", 0.3388, 0.1724, 0.0499], ["Zn", "4e", 0.2848, 0.087, 0.7502], ["N", "2a", 0, 0, 0]], "relaxed_in": "r²SCAN", "starting_structure": "a calculated one from the Alexandria database", "slab": {"atoms": 36, "thickness_A": 10.6, "surface_cell": {"a": 8.02, "b": 14.89, "gamma": 90.0}}}, "values": {"mean_surface_energy_J_per_m2": 0.51, "work_function_eV": [2.51, 2.69], "mean_tensile_surface_stress_averaged_over_directions_N_per_m": 0.3, "outer_atoms_move_out_from_slab_middle_A": [{"Sr": {"least": -0.04, "greatest": 0.1}}, {"Sr": 0.04}]}, "ground_state": {"method": "r²SCAN", "program": "dft", "energy_above_hull_meV_per_atom": 14, "magnetic_order": "antiferromagnetic"}, "notes_on_the_results": {"notes": ["Another cut of this face gives 0.57 J/m², as the mean of its two sides.", "Another cut of this face gives 0.6 J/m²."]}, "run_times": {"this_property": ["The learned potential PET-OMat, first guess at the structure, which DFT may not use (36 atoms): 12 s on 4 vCPUs (AMD EPYC).", "The learned potential PET-OMat, screening and relaxations of candidate slabs, 4 runs: from 72 s (at most 96 atoms, 1 face) to 4.9 min (at most 96 atoms, 8 faces) on 16 vCPUs (AMD EPYC), summing to 12 min.", "r²SCAN relaxation in a fixed cell, 6 runs (spin-polarised, cell with vacuum): from 3.5 min to 33 min (both of those: 36 atoms, 15 k-points, 5 steps) on 16 vCPUs, summing to 81 min.", "r²SCAN single point, 7 runs (36 atoms, spin-polarised): from 3.3 min to 21 min (both of those: 28 k-points, cell with vacuum) on 16 vCPUs, summing to 55 min.", "r²SCAN single point, 2 runs (72 atoms, 25 k-points, spin-polarised, cell with vacuum): 10 min each on 32 vCPUs.", "Together these used 51 vCPU-hours.", "These runs were for 6 cuts of its faces together."]}}